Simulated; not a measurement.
{"formula": "Zr3TaPd12", "space_group": "P4/mmm", "property": "orbital make-up of the electronic states", "method": {"name": "r²SCAN, with Löwdin's projections of the states", "program": "our DFT code", "known_error": "In our tests on 61 crystals, our DFT code and VASP agreed within 0.05 eV on a centre and 1 point on a share nine times in ten, but another choice of orbitals often changes a share by 10 to 60% of itself, and typically moves a centre by 0.1 eV, or by 0.3 for an early metal's d and 0.7 for a metal's p."}, "notes": ["Our DFT code projects the states on free atoms' orbitals, made orthogonal by Löwdin's method, and our own script averages over energy, so counts and shares are approximate.", "A shell's centre is the mean energy of the middle 80% of its filled states, over all its element's atoms, and its marks are the means around their 10% and 90% points. Its count includes its share of the bonds, so a formally empty shell has one too.", "Energies are from the Fermi level, and states are counted down to −12 eV, or −17 for Zr 4d and Ta 5d. A shell may have gaps between its marks, so its centre is a mean and needn't be a level. Weight in a distant band can pull a mark far out, and the centre too.", "Densities of states are of both spins, and are converged to about 5%, except beside narrow peaks and in dips. Those at the Fermi level are averaged over about 0.1 eV, so beside a steep edge they take in its tail.", "The rest of the states lies in shells that aren't named, such as most elements' outer s, or in no orbital, as between the atoms. Most metals' empty p shells aren't projected on, so their neighbours' counts and shares take in part of that weight.", "These states are calculated without spin–orbit coupling, which would split Ta 5d.", "The remaining notes are on the crystal's structure and ground state.", "The magnetic orders were compared without spin–orbit coupling, which is strong on Ta, and can change which is lowest."], "caution": "The crystal's structure or ground state is in some doubt; see the notes after the results.", "values": {"filled_shells": {"Zr 4d": {"electrons_per_atom": 2.8, "centre_eV": -4.12, "lower_mark_eV": -6.2, "upper_mark_eV": -1.4}, "Ta 5d": {"electrons_per_atom": 3.7, "centre_eV": -3.8, "lower_mark_eV": -6.3, "upper_mark_eV": -0.3}, "Pd 4d": {"electrons_per_atom": 9.2, "centre_eV": -4.28, "lower_mark_eV": -6.0, "upper_mark_eV": -2.4}}, "states_at_the_fermi_level_per_eV_per_atom": 0.54, "mean_states_per_eV_per_atom_in_ranges_from_the_fermi_level": {"−1.5 to 0 eV": 0.13, "−0.3 to 0 eV": 0.27, "0 to 0.3 eV": 1.19, "0 to 1.5 eV": 1.19}, "shares_at_the_fermi_level_percent": {"Ta 5d": 32, "Zr 4d": 25, "Pd 4d": 20, "the rest": 22}, "states_at_the_fermi_level_per_eV_per_atom_of_its_element": {"Zr 4d": 0.73, "Ta 5d": 2.77, "Pd 4d": 0.15}}, "structure": {"cell": {"a": 3.984, "c": 15.935}, "sites": [["Zr", "1a", 0, 0, 0], ["Zr", "2g", 0, 0, 0.2512], ["Ta", "1b", 0, 0, 0.5], ["Pd", "1c", 0.5, 0.5, 0], ["Pd", "1d", 0.5, 0.5, 0.5], ["Pd", "2h", 0.5, 0.5, 0.2526], ["Pd", "4i", 0, 0.5, 0.1259], ["Pd", "4i", 0, 0.5, 0.3787]], "relaxed_in": "r²SCAN", "starting_structure": "a calculated one from the Alexandria database"}, "ground_state": {"method": "r²SCAN", "program": "our DFT code", "energy_above_hull_meV_per_atom": 71, "magnetic_order": "ferromagnetic", "kind_of_order_is_decided_in_this_method": false}, "notes_on_the_results": {"notes": ["Within 1.5 eV of the Fermi level the density of states, per eV and atom and averaged over about 0.1 eV, is highest (2.22) at +0.45 eV. It stays above half of that from +0.12 to +0.88 eV. Within 1.5 eV of the Fermi level it is lowest (0.052) at −0.55 eV.", "The remaining notes are on the crystal's structure and ground state.", "The magnetic order is undecided, since the lowest states are too close to rank with confidence. DFT often gives a metal weak moments that the real one lacks, so this one's may not be real.", "Spin–orbit coupling takes the ground state's largest spin moment from 0.32 to 0.14 μB."]}, "run_times": {"this_property": ["Our DFT code, r²SCAN single point with density of states, 2 runs (16 atoms, 1,445-point k-mesh for the density of states, spin-polarised): 2.6 min (243 k-points) and 4.5 min (784 k-points) on 16 vCPUs (Intel Xeon)."]}}